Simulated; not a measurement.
{"series": "Selective deposition: a molecule's loss from a layer of aniline on each surface, by H₂O [water]", "what_changes": "the surface", "about": "These values are gathered from the members' own records, and the series may have further members that aren't given here. A pair of members is compared in the methods that have both. The methods disagree on it if two put it in opposite orders, each by more than any stated margin, and it's otherwise too close to tell if one is within that margin. Signs are counted likewise. A percentage is null where the mean size is within the margin. Agreement between methods doesn't show that they're right.", "quantities": [{"quantity": "the energy of the fastest reaction's top, from the reactants, in eV", "methods_and_checks": ["Each member is the first loss from one small, full layer, of a molecule from its better-held half (or of the nearest pairs, for a disulfide). A molecule's going back as it came is left out of the losses by heat. Which sorts were searched depends on what lies near those molecules, such as a proton of the face's, so a difference between members may be their packings' doing. A lower path, or another reaction altogether, may exist. Plane-wave PAW DFT on slabs in the DFT code. Learned potentials proposed the structures, r²SCAN+rVV10 converged them, and any other method is a single point on those. Energies have no zero-point terms. The fastest of the searched reactions is taken for each member, by transition-state theory at 250 °C and 10 Pa, so its sort can change along the series. No rate can exceed the gas's collisions with a site. A star marks what is bound to the surface, and an amorphous face is one small patch, whose sites may not be typical. A product can fall back until its by-product leaves, or until a further step uses it up, which is assumed to take a second. An H atom that splits off an arriving molecule on a metal is assumed not to return. This method's transition states missed our check against measurements: r²SCAN+rVV10 put 18 of 19, mostly of small molecules on silicon and metals, lower against the gas than experiments do, and was off by 0.38 eV on average (76% of their mean size, or 3.7 decades in a rate at 250 °C), and rev-vdW-DF2 by 0.30 eV (59%). A second check judged r²SCAN+rVV10's mean errors by pass marks that we fixed beforehand. Its measurements are mostly of small molecules, and its desorptions mostly of weakly bound ones, near 200 K. The 55 free-energy barriers to desorption from metals were 22% off, mostly too high, which passes, but is no better than guessing one value for all (rev-vdW-DF2 was 30% off, mostly too low, and misses). Without Au and Ag r²SCAN+rVV10's error is 32%, which would miss. The 31 on bare oxides and graphite were 18% off, which passes (rev-vdW-DF2 was 29% off, and misses). The 20 prefactors of desorption were 1.5 decades off, mostly too high, which only just passes, but is no better than guessing one value for all. The 16 free-energy barriers to a first reaction on metals were 26% off, mostly too low, which misses (rev-vdW-DF2 was 26% off, mostly too low, and misses). The 14 free-energy barriers to a layer's decomposition on metals were 51% off, mostly too high, which misses, and is no better than guessing one value for all (rev-vdW-DF2 was 50% off, and misses). The worst was four times too high, in a perfect layer that left its fragments no free site, and 3 more layers gave no value. The 10 chances that a precursor reacts at a collision were 4.2 decades off, too high in 8, which misses, and is no better than guessing one value for all (rev-vdW-DF2 was 4.0 decades off, too high in 8, and misses). About half of those references are our estimates from the dose that saturates a face, whereas the calculation is for its best site. The 12 chances that H₂ or CH₄ reacts at a collision with a metal were 1.6 decades off, too high in 12, which passes (rev-vdW-DF2 was 1.0 decades off, too high in 10, and passes). The 43 full layers' densities were 27% off, which misses. On metals the outcome was right for 42 of 43 molecules that react on heating, and 18 of 27 that leave whole, which misses. Another 5 of its slowest cases hadn't ended. No rate was checked for a precursor of Mo, Ru or Hf, on a native oxide, or for any precursor on a layer. These are calculated steps on ideal slabs, and no forecast of whether or where a film grows, even where the methods agree. A rule that we built on such steps called 22 of 50 published cases of selective deposition rightly (44%), where always saying “no selectivity” gets 25."], "members": [{"member": "Cu₂O(100) with 5.6 bridging OH per nm² (a model of copper's native oxide)", "note": "C₆H₆N* + H₂O → aniline + OH*. A stretch of its way has no located saddle, and a higher one may lie there. Its top has no imaginary vibration among the atoms that were moved, so it's very flat, or needs more of the face to move. Where a top has no imaginary vibration, its softest one is taken as the reaction's. ", "r²SCAN+rVV10": 0.83, "rev-vdW-DF2": 0.88, "optB88-vdW": 0.84, "HSE06-D3(BJ)": 1.07}, {"member": "a disordered RuO₂ layer on Ru(0001), with 3.8 OH per nm² (a model of ruthenium's native oxide)", "note": "C₆H₆N* + H₂O → aniline + OH*. A stretch of its way has no located saddle, and a higher one may lie there. In r²SCAN+rVV10 its products lie 0.85 eV above that top, which can matter more to its rate. The energy of C₆H₆N* + H₂O → aniline + OH* with its by-product in the gas is that of the settled product, which is taken to form as that leaves. No barrier to its settling was searched for, so the rate is an upper limit. ", "r²SCAN+rVV10": -0.11, "rev-vdW-DF2": 0.2, "optB88-vdW": 0.19}, {"member": "amorphous Al₂O₃ with 7.2 OH per nm²", "note": "C₆H₆N* + H₂O → aniline + OH*. A stretch of its way has no located saddle, and a higher one may lie there. The layer is crowded, in that its weakest molecule gains 0.3 eV less than a lone one in r²SCAN+rVV10. Any one molecule's loss can relieve that, so a fast loss may only thin the layer. ", "r²SCAN+rVV10": 0.33, "rev-vdW-DF2": 0.37, "optB88-vdW": 0.35, "HSE06-D3(BJ)": 0.49, "ωB97M-V": 0.48}, {"member": "amorphous HfO₂ with 6.7 OH per nm²", "note": "C₆H₆N* + H₂O → aniline + OH*. A stretch of its way has no located saddle, and a higher one may lie there. One of its bonds parts where no saddle was located, so its saddle is that of another stage. The layer is crowded, in that its weakest molecule gains 0.5 eV less than a lone one in r²SCAN+rVV10. Any one molecule's loss can relieve that, so a fast loss may only thin the layer. ", "r²SCAN+rVV10": -0.38, "rev-vdW-DF2": -0.27, "optB88-vdW": -0.34, "HSE06-D3(BJ)": -0.22, "ωB97M-V": -0.27}, {"member": "amorphous MoO₃ with 4.1 OH per nm² (a model of molybdenum's native oxide)", "note": "C₆H₆N* + H₂O → aniline + OH*. Its top is no saddle, but a structure on the way that stands in for one, so it's rough. An estimate of a top's vibrations is raised by 0.18 eV at 500 K, which is the median excess of the calculated ones in like losses. D3's coefficients for Mo switch near these structures, by a step of about 0.18 eV for each such atom, so HSE06-D3(BJ)'s values are less sure.", "r²SCAN+rVV10": 0.12, "rev-vdW-DF2": 0.16, "optB88-vdW": 0.16, "HSE06-D3(BJ)": 0.54}, {"member": "amorphous Ta₂O₅ with 4.7 OH per nm²", "note": "C₆H₆N* + H₂O → aniline + OH*. In r²SCAN+rVV10 its products lie 0.36 eV above that top, which can matter more to its rate. The layer is crowded, in that its weakest molecule gains 0.3 eV less than a lone one in r²SCAN+rVV10. Any one molecule's loss can relieve that, so a fast loss may only thin the layer. ", "r²SCAN+rVV10": -0.31, "rev-vdW-DF2": -0.22, "optB88-vdW": -0.27, "HSE06-D3(BJ)": -0.2, "ωB97M-V": -0.24}, {"member": "amorphous TiO₂ with 4.1 OH per nm²", "note": "C₆H₆N* + H₂O → aniline + OH*. Another proposed path, which might be lower, came to nothing in DFT. The layer is crowded, in that its weakest molecule gains 0.3 eV less than a lone one in r²SCAN+rVV10. Any one molecule's loss can relieve that, so a fast loss may only thin the layer. ", "r²SCAN+rVV10": -0.2, "rev-vdW-DF2": -0.08, "optB88-vdW": -0.16, "HSE06-D3(BJ)": -0.07}, {"member": "bare C54-TiSi₂(001)", "note": "C₆H₆N* + H₂O → aniline + OH*. Another proposed path, which might be lower, came to nothing in DFT. A stretch of its way has no located saddle, and a higher one may lie there. Its saddle is very loose, or another motion's. In r²SCAN+rVV10 its products lie 0.73 eV above that top, which can matter more to its rate. The layer is crowded, in that its weakest molecule gains 0.7 eV less than a lone one in r²SCAN+rVV10. Any one molecule's loss can relieve that, so a fast loss may only thin the layer.", "r²SCAN+rVV10": 0.04, "rev-vdW-DF2": 0.09, "optB88-vdW": 0.08}, {"member": "bare Cu(111)", "note": "C₆H₆N* + H₂O → aniline + OH*. Its cell is the wider one. The layer is crowded, in that its weakest molecule gains 0.6 eV less than a lone one in r²SCAN+rVV10. Any one molecule's loss can relieve that, so a fast loss may only thin the layer. ", "r²SCAN+rVV10": 0.11, "rev-vdW-DF2": 0.24, "optB88-vdW": 0.2}, {"member": "bare cubic TaN(100), distorted", "note": "C₆H₆N* + H₂O → aniline + OH*. In r²SCAN+rVV10 its products lie 1.22 eV above that top, which can matter more to its rate. Our TaN(100) has only three planes, which may be too few. ", "r²SCAN+rVV10": -0.75, "rev-vdW-DF2": -0.64, "optB88-vdW": -0.64}, {"member": "hydroxylated monoclinic ZrO₂(-111), with 4.5 bridging OH per nm²", "note": "C₆H₆N* + H₂O → aniline + OH*. In r²SCAN+rVV10 its products lie 0.75 eV above that top, which can matter more to its rate. ", "r²SCAN+rVV10": -0.65, "rev-vdW-DF2": -0.5, "optB88-vdW": -0.55, "HSE06-D3(BJ)": -0.56, "ωB97M-V": -0.63}]}, {"quantity": "the fastest reaction's barrier from the bound molecule, in eV"}, {"quantity": "the fastest reaction's effective free-energy barrier G at 250 °C and 10 Pa, in eV, such that its rate for a site is (kT/h) exp(−G/kT)"}]}